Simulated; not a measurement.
{"formula": "Mg3Bi2", "space_group": "P-3m1", "property": "infrared spectrum", "method": {"name": "r²SCAN+rVV10, from the harmonic vibrations at Γ and the Born charges, with the response to a field in r²SCAN", "program": "dft", "known_error": "In our tests of r²SCAN on 200 measured infrared and Raman lines of 41 crystals, half of the frequencies were within 1.6% and nine in ten within 7%, soft ones worst, but no intensity was compared with a measurement."}, "notes": ["By symmetry, the optical modes are 2A1g + 2Eg, seen in Raman spectra alone; and 2A2u + 2Eu, seen in infrared spectra alone.", "The lines are at their harmonic, transverse frequencies. Stability away from Γ wasn't calculated. Intensities are areas, averaged over directions and for a mole of the formula as it's written. A relative one has the largest as 100, and is null where symmetry forbids the line. Brackets give the direction of the field that is absorbed. Only the main shares of the kinetic energy are given. A line with no motion named may still stretch bonds.", "The remaining notes are on the crystal's structure and ground state.", "Without spin–orbit coupling, the gap in r²SCAN+rVV10 of a compound of Pb, Bi or Po can be far wider than the real one, as it is in PbTe and Bi₂Te₃.", "With spin–orbit coupling a gap in r²SCAN+rVV10 is usually too narrow, so it needn't be nearer the real one than the gap without."], "caution": "Some of these results are doubtful; see the notes after them.", "values": {"infrared_active_lines": 4, "strongest_line_cm-1": null}, "structure": {"cell": {"a": 4.647, "c": 7.373}, "sites": [["Mg", "1a", 0, 0, 0], ["Mg", "2d", "1/3", "2/3", 0.3711], ["Bi", "2d", "1/3", "2/3", 0.7773]], "relaxed_in": "r²SCAN+rVV10", "starting_structure": "a calculated one from the Materials Project"}, "ground_state": {"method": "r²SCAN+rVV10", "program": "dft", "energy_above_hull_meV_per_atom": 0, "magnetic_order": "none"}, "notes_on_the_results": {"notes": ["In r²SCAN+rVV10 the gap is only 0.26 eV, under the 0.3 eV that we ask of an infrared spectrum. So the spectrum's numbers are only as calculated, and none but the number of lines counts as a value.", "The Born charges, as means over directions and each element's atoms, are 2.28 for Mg and −3.42 for Bi.", "Spin–orbit coupling closes the gap in r²SCAN+rVV10, so these values, which leave it out, may be far off."]}, "run_times": {"this_property": ["r²SCAN+rVV10 finite-difference Γ-point phonons with their ground state (5 atoms, 320 k-points): 37 s on 16 vCPUs (AMD EPYC).", "r²SCAN DFPT permittivity and Born charges with their ground state (5 atoms, 320 k-points, 2,560-point k-mesh for the field's response in a reduced basis): 3.1 min on 16 vCPUs (AMD EPYC).", "Together these used 60 vCPU-minutes."]}}